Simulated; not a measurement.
{"formula": "TiAuGa", "space_group": "F-43m", "property": "band gap", "method": {"name": "HSE06, without phonons or spin–orbit coupling, but for the values that name the coupling", "program": "dft", "known_error": "In our tests on 27 semiconductors to which it gave under 1 eV, HSE06 missed the measured gap by 0.2 eV on average."}, "notes": ["The change that spin–orbit coupling makes to the gap is from HSE06 made self-consistent with it.", "In our tests on 16 gaps under 4 eV, HSE06 with the coupling was 0.2 eV narrower than measured on average, and it can be 1 eV narrower in an ionic crystal."], "caution": "The crystal's structure or ground state is in some doubt; see the notes after the results.", "values": {"band_gap_eV": 0.97, "gap_type": "indirect", "valence_top_at": "Γ", "conduction_bottom_at": "X", "least_direct_gap_eV": 1.37, "least_direct_gap_at": "X", "band_gap_with_spin_orbit_eV": 0.9, "least_direct_gap_with_spin_orbit_eV": 1.21}, "structure": {"cell": {"a": 6.049}, "sites": [["Ti", "4a", 0, 0, 0], ["Au", "4c", 0.25, 0.25, 0.25], ["Ga", "4b", 0.5, 0.5, 0.5]], "relaxed_in": "r²SCAN", "starting_structure": "a calculated one from the Alexandria database"}, "ground_state": {"method": "r²SCAN", "program": "dft", "energy_above_hull_meV_per_atom": 17, "band_gap_eV": 0.75, "band_gap_with_spin_orbit_eV": 0.64, "magnetic_order": "none"}, "notes_on_the_results": {"notes": ["The remaining notes are on the crystal's structure and ground state.", "The crystal lies 17 meV per atom above another structure of this formula, one from our own calculations in space group P6_3mc."]}, "run_times": {"this_property": ["HSE06 single point with band energies, 2 runs (3 atoms): 5 s (4×4×4 k-mesh, bands at 1 k-point) and 13 s (7×7×7 k-mesh, bands at 2 k-points) on 16 vCPUs (AMD EPYC).", "HSE06+SOC single point with band energies (3 atoms, 4×4×4 k-mesh, bands at 1 k-point): 17 s on 16 vCPUs (AMD EPYC).", "Together these used 9.3 vCPU-minutes."]}}